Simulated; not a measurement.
{"formula": "CrUO4", "space_group": "Pbcn", "property": "band gap", "method": {"name": "HSE06, without phonons or spin–orbit coupling", "program": "dft", "known_error": "We have no test on such magnets, and in our tests on four magnetic dioxides of actinides HSE06 missed the measured gap by 0.3 eV on average."}, "notes": ["HSE06's band edges were sought on its k-mesh, at points where the ground state's bands lie at or near their edges, and where its own levels pointed to a narrower gap. So a place that symmetry doesn't fix is usually taken from those bands, and is only rough.", "Excitations within a partly filled d shell can absorb light far below this gap.", "Spin–orbit coupling, which is left out, splits a partly filled f shell, and may change this gap markedly.", "Coordinates of k are in the reciprocal axes of the conventional cell.", "The remaining notes are on the crystal's structure and ground state.", "The ground state's moments on uranium are the spins alone, without the orbital moments that spin–orbit coupling brings. The real moments on uranium, and their order, may be quite different, or they may vanish.", "r²SCAN+U can choose the wrong magnetic order, or give one to a crystal that really has none."], "structure": {"cell": {"a": 4.874, "b": 11.837, "c": 5.095}, "sites": [["Cr", "4c", 0, 0.0633, 0.25], ["U", "4c", 0, 0.3328, 0.25], ["O", "8d", 0.2207, 0.1886, 0.0955], ["O", "8d", 0.2747, 0.4483, 0.0705]], "relaxed_in": "r²SCAN+U (U = 1 eV on Cr and 1 eV on uranium)", "starting_structure": "a measured one from the Crystallography Open Database"}, "values": {"band_gap_eV": 3.32, "gap_type": "direct", "valence_top_at": "near k = (0.45, 0.44, 0.28)", "conduction_bottom_at": "near k = (0.45, 0.44, 0.28)", "least_direct_gap_eV": 3.32, "band_gap_with_spin_orbit_eV": null, "sizes_of_the_largest_moments_within_atomic_spheres_μB": {"Cr": 2.43, "U": 0.94}}, "measured": ["Measured: ordered moment 2.4 μB (for Cr)."], "ground_state": {"method": "r²SCAN+U", "program": "dft", "energy_above_hull_meV_per_atom": 0, "band_gap_eV": 1.94, "band_gap_with_spin_orbit_eV": 1.79, "magnetic_order": "ferromagnetic"}, "notes_on_the_results": {"notes": ["Both edges belong to the majority spin.", "The conduction bands are as low at a point near k = (0, 0.5, 0.25), to within 0.01 eV.", "HSE06 with spin–orbit coupling isn't set up here for magnets. The change that the coupling makes in r²SCAN+U would leave a gap of 3.17 eV, but what it does to this partly filled shell there needn't hold in HSE06."]}, "run_times": {"this_property": ["HSE06 single point with band energies, 2 runs (24 atoms, 24 k-points, bands at 8 k-points, spin-polarised): 6.5 to 10 min each on 16 vCPUs (AMD EPYC).", "PBEsol+U single point, 2 runs (24 atoms, 8 k-points, spin-polarised): 12 to 29 s each on 4 vCPUs (AMD EPYC).", "PBEsol+U search for the lowest filling of the orbitals (24 atoms, 8 k-points, spin-polarised, light settings): 24 s on 4 vCPUs (AMD EPYC).", "Together these used 4.5 vCPU-hours."]}}